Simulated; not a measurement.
{"formula": "C7H9NO4S", "space_group": "P-1", "property": "band gap", "method": {"name": "HSE06, without phonons or spin–orbit coupling, but for the values that name the coupling", "program": "dft", "known_error": "In our tests on crystals of molecules or rare-gas atoms, HSE06's gap was 2 to 4.6 eV narrower than our G₀W₀'s and 3.8 narrower than one measured band gap, though 0.3 above one edge of absorption."}, "notes": ["HSE06's band edges were sought on its k-mesh, at points where the ground state's bands lie at or near their edges, and where its own levels pointed to a narrower gap. So a place that symmetry doesn't fix is usually taken from those bands, and is only rough.", "Coordinates of k are in the reciprocal axes of the conventional cell."], "values": {"band_gap_eV": 4.68, "gap_type": "indirect", "valence_top_at": "near k = (0.28, 0.55, 0.56)", "conduction_bottom_at": "zone-boundary point k = (0, 0, 0.5)", "least_direct_gap_eV": 4.74, "least_direct_gap_at": "near k = (−0.05, 0.26, 0.46)", "band_gap_with_spin_orbit_eV": 4.68}, "structure": {"cell": {"a": 7.215, "b": 8.008, "c": 8.141, "alpha": 63.2, "beta": 66.61, "gamma": 75.38}, "sites": [["C", "2i", 0.0169, 0.2835, 0.3725], ["C", "2i", 0.0513, 0.6009, 0.1341], ["C", "2i", 0.1269, 0.3425, 0.7423], ["C", "2i", 0.1224, 0.411, 0.1931], ["C", "2i", 0.1597, 0.6577, 0.5064], ["C", "2i", 0.2325, 0.4691, 0.5636], ["C", "2i", 0.3262, 0.6865, 0.8381], ["H", "2i", 0.0744, 0.137, 0.4158], ["H", "2i", 0.1016, 0.0746, 0.7923], ["H", "2i", 0.1837, 0.0843, 0.9526], ["H", "2i", 0.2569, 0.3609, 0.1], ["H", "2i", 0.3471, 0.1195, 0.7295], ["H", "2i", 0.3088, 0.5732, 0.8074], ["H", "2i", 0.3698, 0.4223, 0.4698], ["H", "2i", 0.3636, 0.8111, 0.7038], ["H", "2i", 0.4434, 0.6443, 0.9053], ["O", "2i", 0.1394, 0.7383, 0.9647], ["O", "2i", 0.1481, 0.9595, 0.2023], ["O", "2i", 0.3956, 0.9221, 0.3511], ["O", "2i", 0.4472, 0.7316, 0.1696], ["N", "2i", 0.1945, 0.1437, 0.8061], ["S", "2i", 0.3005, 0.8283, 0.2887]], "relaxed_in": "r²SCAN+rVV10", "starting_structure": "a measured one from the Crystallography Open Database"}, "ground_state": {"method": "r²SCAN+rVV10", "program": "dft", "energy_above_hull_meV_per_atom": 204, "band_gap_eV": 3.84, "magnetic_order": "none"}, "notes_on_the_results": {"notes": ["Spin–orbit coupling doesn't change the gap in r²SCAN on this structure, and so is taken not to change HSE06's."]}, "run_times": {"this_property": ["HSE06 single point with band energies (44 atoms, 18 k-points, bands at 8 k-points): 39 s on 16 vCPUs (Intel Xeon).", "r²SCAN single point, 2 runs (44 atoms): 7 s (36 k-points) and 9 s (112 k-points) on 16 vCPUs.", "r²SCAN single point with band energies, 3 runs (44 atoms, 36 k-points): from 8 s (bands at 15 k-points) to 20 s (bands at 125 k-points) on 16 vCPUs, summing to 38 s.", "r²SCAN+SOC single point with band energies (44 atoms, 36 k-points, with a search for the band edges over many further k-points): 16 s on 16 vCPUs (AMD EPYC).", "Together these used 29 vCPU-minutes.", "Of these, the runs added for a study of the band edges with spin–orbit coupling (methods run: r²SCAN, r²SCAN+SOC) used 19 vCPU-minutes.", "A calculation may also rest on runs that weren't added for it."]}}